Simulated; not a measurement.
{"material": "amorphous Ga₀.₇Ti₀.₃O₁.₆₅ on GaN", "family": "amorphous insulators on GaN and silicon carbide", "design": {"channel": "GaN", "host": "Ga", "guest": "Ti", "share": 0.3, "nitrogen": 0}, "what": "one periodic stack of amorphous Ga₀.₇Ti₀.₃O₁.₆₅ and GaN(0001), with two interfaces", "formula": "Ga152Ti14H18N120O85", "method": "Quenched from the melt with the learned potential PET-MAD, and partly relaxed in r²SCAN with the channel's inner planes held. The barriers use this stack's line-up, HSE06 edges for the channel, and dielectric-dependent PBE0 edges for the vibrating glass. The channel is two mirrored halves, whose backs are capped with hydrogen and face each other across a gap.", "check_against_measurements": {"summary": "Barriers for holes were compared with 18 photoemission values from three groups, mostly of simple oxides on GaN. A change of insulator within one group's values was 0.63 eV off, against 1.03 eV for predicting no change, but among the metal oxides alone it was hardly better than predicting no change. Barriers for electrons failed the same check (1.6 eV off, no better than no change), and oxynitrides, the interface's own dipole and the other properties are unchecked.", "properties": {"barrier for holes": {"bar": "missed, with an error in a change of 0.63 eV, where 0.5 was allowed and predicting no change gives 1.03", "least_change_taken_as_resolved": "0.65 eV"}}, "failed": {"barrier for electrons": "an error in a change of 1.63 eV, against a bar of 0.50 and 1.60 for predicting no change"}}, "known_limit": "Against 12 measured cases on GaN and SiC, ten of this method's conduction edges were within about 0.8 eV, as often high as low. MgO's was about 3 eV too low, and that of an oxide of Al and Ti 1.5 eV too high. So a change in the barrier for electrons between insulators was no better than predicting none.", "caveats": ["By our own rule, a cell is partly crystallised if its cations' strongest Bragg peak is over half a perfect crystal's. Glassy ones have 0.15 to 0.4 of it, and some lie between.", "The hybrid's gaps of these glasses can miss those of real films by about 2 eV either way. Silica's is 9.9 eV against a measured 8.9 (Afanas'ev and Stesmans, 2000), and MgO's barriers on GaN are 2.3 eV for holes and 0.1 for electrons, against a measured 1.2 and 2.8 (Supardan and colleagues, 2019)."], "against_photoemission": "This very pair wasn't compared. In the check's Ga₂O₃ on GaN, the insulator's conduction edge over the channel's valence edge is 0.38 eV below one group's measured value, and the barrier for holes is within 0.1 eV of one group's measured value. This design may miss by another amount.", "quench_ps": 14.1, "partly_crystallised": false, "strongest_bragg_peak_of_the_cations": 0.247, "barriers_ev": {"electrons": 0.646, "holes": 1.424}, "r2scan_gap_at_one_k_point_ev": 2.373, "largest_force_left_ev_angstrom": 0.127, "structure_from_learned_potential": {"lattice_angstrom": [[9.567, 5.524, 0.0], [-9.567, 5.524, 0.0], [0.0, 0.0, 45.975]], "sites_fractional": [["Ga", 0.9961, 0.5, 0.6118], ["Ga", 0.1615, 0.832, 0.6102], ["Ga", 0.0003, 0.9994, 0.6091], ["Ga", 0.1676, 0.3298, 0.6091], ["Ga", 0.3281, 0.6565, 0.61], ["Ga", 0.3303, 0.1641, 0.6088], ["Ga", 0.5019, 0.5048, 0.6109], ["Ga", 0.6723, 0.8389, 0.6099], ["Ga", 0.4937, 0.9863, 0.6098], ["Ga", 0.6626, 0.3254, 0.6112], ["Ga", 0.8313, 0.6696, 0.6114], ["Ga", 0.8344, 0.1684, 0.6093], ["N", 0.1639, 0.6653, 0.5971], ["N", 0.3313, 0.9956, 0.5961], ["N", 0.1654, 0.1631, 0.5949], ["N", 0.3337, 0.4961, 0.5953], ["N", 0.4975, 0.8245, 0.5965], ["N", 0.5002, 0.3345, 0.5977], ["N", 0.6667, 0.6688, 0.5961], ["N", 0.8367, 0.0041, 0.5953], ["N", 0.6613, 0.1585, 0.5963], ["N", 0.8267, 0.4978, 0.5977], ["N", 0.9968, 0.832, 0.5954], ["N", 0.0022, 0.3367, 0.5965], ["Ga", 0.1661, 0.6663, 0.5544], ["Ga", 0.3328, 0.9989, 0.5538], ["Ga", 0.1662, 0.166, 0.5531], ["Ga", 0.3339, 0.4996, 0.5535], ["Ga", 0.4998, 0.8319, 0.5539], ["Ga", 0.5005, 0.3342, 0.5544], ["Ga", 0.667, 0.667, 0.554], ["Ga", 0.8339, 0.0006, 0.5534], ["Ga", 0.6659, 0.1656, 0.5539], ["Ga", 0.8325, 0.5001, 0.5547], ["Ga", 0.9994, 0.833, 0.5536], ["Ga", 0.0008, 0.3344, 0.554], ["N", 0.0, 0.5, 0.5399], ["N", 0.1667, 0.8333, 0.5399], ["N", 0.0, 0.0, 0.5399], ["N", 0.1667, 0.3333, 0.5399], ["N", 0.3333, 0.6667, 0.5399], ["N", 0.3333, 0.1667, 0.5399], ["N", 0.5, 0.5, 0.5399], ["N", 0.6667, 0.8333, 0.5399], ["N", 0.5, 0.0, 0.5399], ["N", 0.6667, 0.3333, 0.5399], ["N", 0.8333, 0.6667, 0.5399], ["N", 0.8333, 0.1667, 0.5399], ["Ga", 0.0, 0.5, 0.4973], ["Ga", 0.1667, 0.8333, 0.4973], ["Ga", 0.0, 0.0, 0.4973], ["Ga", 0.1667, 0.3333, 0.4973], ["Ga", 0.3333, 0.6667, 0.4973], ["Ga", 0.3333, 0.1667, 0.4973], ["Ga", 0.5, 0.5, 0.4973], ["Ga", 0.6667, 0.8333, 0.4973], ["Ga", 0.5, 0.0, 0.4973], ["Ga", 0.6667, 0.3333, 0.4973], ["Ga", 0.8333, 0.6667, 0.4973], ["Ga", 0.8333, 0.1667, 0.4973], ["N", 0.1667, 0.6667, 0.4834], ["N", 0.3333, 1.0, 0.4834], ["N", 0.1667, 0.1667, 0.4834], ["N", 0.3333, 0.5, 0.4834], ["N", 0.5, 0.8333, 0.4834], ["N", 0.5, 0.3333, 0.4834], ["N", 0.6667, 0.6667, 0.4834], ["N", 0.8333, 1.0, 0.4834], ["N", 0.6667, 0.1667, 0.4834], ["N", 0.8333, 0.5, 0.4834], ["N", 0.0, 0.8333, 0.4834], ["N", 1.0, 0.3333, 0.4834], ["Ga", 0.1667, 0.6667, 0.4408], ["Ga", 0.3333, 1.0, 0.4408], ["Ga", 0.1667, 0.1667, 0.4408], ["Ga", 0.3333, 0.5, 0.4408], ["Ga", 0.5, 0.8333, 0.4408], ["Ga", 0.5, 0.3333, 0.4408], ["Ga", 0.6667, 0.6667, 0.4408], ["Ga", 0.8333, 1.0, 0.4408], ["Ga", 0.6667, 0.1667, 0.4408], ["Ga", 0.8333, 0.5, 0.4408], ["Ga", 0.0, 0.8333, 0.4408], ["Ga", 1.0, 0.3333, 0.4408], ["N", 0.0, 0.5, 0.4269], ["N", 0.1667, 0.8333, 0.4269], ["N", 0.0, 0.0, 0.4269], ["N", 0.1667, 0.3333, 0.4269], ["N", 0.3333, 0.6667, 0.4269], ["N", 0.3333, 0.1667, 0.4269], ["N", 0.5, 0.5, 0.4269], ["N", 0.6667, 0.8333, 0.4269], ["N", 0.5, 0.0, 0.4269], ["N", 0.6667, 0.3333, 0.4269], ["N", 0.8333, 0.6667, 0.4269], ["N", 0.8333, 0.1667, 0.4269], ["Ga", 0.0, 0.5, 0.3843], ["Ga", 0.1667, 0.8333, 0.3843], ["Ga", 0.0, 0.0, 0.3843], ["Ga", 0.1667, 0.3333, 0.3843], ["Ga", 0.3333, 0.6667, 0.3843], ["Ga", 0.3333, 0.1667, 0.3843], ["Ga", 0.5, 0.5, 0.3843], ["Ga", 0.6667, 0.8333, 0.3843], ["Ga", 0.5, 0.0, 0.3843], ["Ga", 0.6667, 0.3333, 0.3843], ["Ga", 0.8333, 0.6667, 0.3843], ["Ga", 0.8333, 0.1667, 0.3843], ["N", 0.1667, 0.6667, 0.3704], ["N", 0.3333, 1.0, 0.3704], ["N", 0.1667, 0.1667, 0.3704], ["N", 0.3333, 0.5, 0.3704], ["N", 0.5, 0.8333, 0.3704], ["N", 0.5, 0.3333, 0.3704], ["N", 0.6667, 0.6667, 0.3704], ["N", 0.8333, 1.0, 0.3704], ["N", 0.6667, 0.1667, 0.3704], ["N", 0.8333, 0.5, 0.3704], ["N", 0.0, 0.8333, 0.3704], ["N", 1.0, 0.3333, 0.3704], ["H", 0.3333, 1.0, 0.3482], ["H", 0.1667, 0.1667, 0.3482], ["H", 0.3333, 0.5, 0.3482], ["H", 0.5, 0.8333, 0.3482], ["H", 0.6667, 0.6667, 0.3482], ["H", 0.6667, 0.1667, 0.3482], ["H", 0.8333, 0.5, 0.3482], ["H", 0.0, 0.8333, 0.3482], ["H", 1.0, 0.3333, 0.3482], ["Ga", 0.9961, 0.5007, 0.9989], ["Ga", 0.1697, 0.8362, 0.0003], ["Ga", 0.002, 0.9997, 0.0011], ["Ga", 0.1688, 0.3373, 0.0005], ["Ga", 0.3384, 0.6682, 0.0013], ["Ga", 0.3392, 0.1661, 0.9997], ["Ga", 0.4986, 0.4968, 0.9992], ["Ga", 0.6672, 0.8379, 0.9977], ["Ga", 0.5003, 0.9978, 0.0007], ["Ga", 0.6679, 0.3359, 0.9987], ["Ga", 0.8377, 0.6717, 0.002], ["Ga", 0.8376, 0.1659, 0.9994], ["N", 0.1669, 0.6656, 0.0124], ["N", 0.3354, 0.9995, 0.015], ["N", 0.1706, 0.1692, 0.0126], ["N", 0.3355, 0.5001, 0.0147], ["N", 0.5038, 0.8347, 0.0151], ["N", 0.5028, 0.3341, 0.0143], ["N", 0.6657, 0.6685, 0.012], ["N", 0.8344, 0.9995, 0.0141], ["N", 0.6697, 0.1683, 0.0121], ["N", 0.8328, 0.501, 0.0143], ["N", 0.0046, 0.836, 0.0155], ["N", 0.0007, 0.3361, 0.0137], ["Ga", 0.1664, 0.6664, 0.0558], ["Ga", 0.3336, 1.0, 0.0567], ["Ga", 0.1677, 0.1671, 0.0559], ["Ga", 0.334, 0.4999, 0.0566], ["Ga", 0.5012, 0.8338, 0.0567], ["Ga", 0.5006, 0.3335, 0.0562], ["Ga", 0.6659, 0.6672, 0.0555], ["Ga", 0.8328, 0.9995, 0.0562], ["Ga", 0.6672, 0.1672, 0.0556], ["Ga", 0.8332, 0.4995, 0.0564], ["Ga", 0.001, 0.8339, 0.0571], ["Ga", 0.9999, 0.3338, 0.0561], ["N", 0.0, 0.5, 0.0704], ["N", 0.1667, 0.8333, 0.0704], ["N", 0.0, 0.0, 0.0704], ["N", 0.1667, 0.3333, 0.0704], ["N", 0.3333, 0.6667, 0.0704], ["N", 0.3333, 0.1667, 0.0704], ["N", 0.5, 0.5, 0.0704], ["N", 0.6667, 0.8333, 0.0704], ["N", 0.5, 0.0, 0.0704], ["N", 0.6667, 0.3333, 0.0704], ["N", 0.8333, 0.6667, 0.0704], ["N", 0.8333, 0.1667, 0.0704], ["Ga", 0.0, 0.5, 0.113], ["Ga", 0.1667, 0.8333, 0.113], ["Ga", 0.0, 0.0, 0.113], ["Ga", 0.1667, 0.3333, 0.113], ["Ga", 0.3333, 0.6667, 0.113], ["Ga", 0.3333, 0.1667, 0.113], ["Ga", 0.5, 0.5, 0.113], ["Ga", 0.6667, 0.8333, 0.113], ["Ga", 0.5, 0.0, 0.113], ["Ga", 0.6667, 0.3333, 0.113], ["Ga", 0.8333, 0.6667, 0.113], ["Ga", 0.8333, 0.1667, 0.113], ["N", 0.1667, 0.6667, 0.1269], ["N", 0.3333, 1.0, 0.1269], ["N", 0.1667, 0.1667, 0.1269], ["N", 0.3333, 0.5, 0.1269], ["N", 0.5, 0.8333, 0.1269], ["N", 0.5, 0.3333, 0.1269], ["N", 0.6667, 0.6667, 0.1269], ["N", 0.8333, 1.0, 0.1269], ["N", 0.6667, 0.1667, 0.1269], ["N", 0.8333, 0.5, 0.1269], ["N", 0.0, 0.8333, 0.1269], ["N", 1.0, 0.3333, 0.1269], ["Ga", 0.1667, 0.6667, 0.1695], ["Ga", 0.3333, 1.0, 0.1695], ["Ga", 0.1667, 0.1667, 0.1695], ["Ga", 0.3333, 0.5, 0.1695], ["Ga", 0.5, 0.8333, 0.1695], ["Ga", 0.5, 0.3333, 0.1695], ["Ga", 0.6667, 0.6667, 0.1695], ["Ga", 0.8333, 1.0, 0.1695], ["Ga", 0.6667, 0.1667, 0.1695], ["Ga", 0.8333, 0.5, 0.1695], ["Ga", 0.0, 0.8333, 0.1695], ["Ga", 1.0, 0.3333, 0.1695], ["N", 0.0, 0.5, 0.1834], ["N", 0.1667, 0.8333, 0.1834], ["N", 0.0, 0.0, 0.1834], ["N", 0.1667, 0.3333, 0.1834], ["N", 0.3333, 0.6667, 0.1834], ["N", 0.3333, 0.1667, 0.1834], ["N", 0.5, 0.5, 0.1834], ["N", 0.6667, 0.8333, 0.1834], ["N", 0.5, 0.0, 0.1834], ["N", 0.6667, 0.3333, 0.1834], ["N", 0.8333, 0.6667, 0.1834], ["N", 0.8333, 0.1667, 0.1834], ["Ga", 0.0, 0.5, 0.226], ["Ga", 0.1667, 0.8333, 0.226], ["Ga", 0.0, 0.0, 0.226], ["Ga", 0.1667, 0.3333, 0.226], ["Ga", 0.3333, 0.6667, 0.226], ["Ga", 0.3333, 0.1667, 0.226], ["Ga", 0.5, 0.5, 0.226], ["Ga", 0.6667, 0.8333, 0.226], ["Ga", 0.5, 0.0, 0.226], ["Ga", 0.6667, 0.3333, 0.226], ["Ga", 0.8333, 0.6667, 0.226], ["Ga", 0.8333, 0.1667, 0.226], ["N", 0.1667, 0.6667, 0.2399], ["N", 0.3333, 1.0, 0.2399], ["N", 0.1667, 0.1667, 0.2399], ["N", 0.3333, 0.5, 0.2399], ["N", 0.5, 0.8333, 0.2399], ["N", 0.5, 0.3333, 0.2399], ["N", 0.6667, 0.6667, 0.2399], ["N", 0.8333, 1.0, 0.2399], ["N", 0.6667, 0.1667, 0.2399], ["N", 0.8333, 0.5, 0.2399], ["N", 0.0, 0.8333, 0.2399], ["N", 1.0, 0.3333, 0.2399], ["H", 0.3333, 1.0, 0.2621], ["H", 0.1667, 0.1667, 0.2621], ["H", 0.3333, 0.5, 0.2621], ["H", 0.5, 0.8333, 0.2621], ["H", 0.6667, 0.6667, 0.2621], ["H", 0.6667, 0.1667, 0.2621], ["H", 0.8333, 0.5, 0.2621], ["H", 0.0, 0.8333, 0.2621], ["H", 1.0, 0.3333, 0.2621], ["O", 0.87, 0.528, 0.8537], ["O", 0.1252, 0.4259, 0.7956], ["O", 0.3368, 0.1205, 0.8627], ["O", 0.5122, 0.7361, 0.6889], ["O", 0.9722, 0.4154, 0.6993], ["O", 0.3475, 0.3203, 0.6924], ["Ga", 0.7898, 0.5648, 0.7213], ["O", 0.5718, 0.9237, 0.7377], ["O", 0.8585, 0.8089, 0.8084], ["O", 0.4682, 0.4553, 0.9597], ["Ga", 0.3871, 0.235, 0.8314], ["O", 0.6489, 0.4404, 0.7534], ["O", 0.3246, 0.6783, 0.7634], ["O", 0.5147, 0.5498, 0.6509], ["O", 0.8192, 0.358, 0.8016], ["O", 0.7937, 0.0775, 0.9063], ["O", 0.3035, 0.6215, 0.6496], ["Ti", 0.0109, 0.681, 0.8746], ["O", 0.1799, 0.9784, 0.9144], ["Ga", 0.6937, 0.6882, 0.9045], ["O", 0.9604, 0.6658, 0.9133], ["O", 0.2797, 0.3067, 0.8156], ["O", 0.4522, 0.9488, 0.6504], ["O", 0.9529, 0.6736, 0.6974], ["Ga", 0.0, 0.3412, 0.944], ["O", 0.4847, 0.1574, 0.9142], ["O", 0.0142, 0.0135, 0.65], ["Ga", 0.1916, 0.5248, 0.8869], ["O", 0.7582, 0.1505, 0.6994], ["Ga", 0.3026, 0.5141, 0.7805], ["O", 0.3254, 0.1382, 0.6485], ["Ga", 0.5077, 0.1315, 0.8754], ["O", 0.1485, 0.2634, 0.7456], ["O", 0.5645, 0.0152, 0.8632], ["Ga", 0.9595, 0.1881, 0.8859], ["Ti", 0.8627, 0.837, 0.8462], ["O", 0.867, 0.7201, 0.7487], ["O", 0.8778, 0.6859, 0.9628], ["O", 0.1553, 0.6567, 0.8731], ["O", 0.6727, 0.3651, 0.9585], ["Ga", 0.7339, 0.0993, 0.7382], ["O", 0.0209, 0.8396, 0.86], ["Ti", 0.9723, 0.4072, 0.7759], ["O", 0.8334, 0.8802, 0.6942], ["O", 0.8058, 0.9563, 0.8565], ["O", 0.0951, 0.7475, 0.7931], ["Ga", 0.3837, 0.7806, 0.6744], ["O", 0.1678, 0.3708, 0.9605], ["Ga", 0.8196, 0.5262, 0.9403], ["Ga", 0.2855, 0.0247, 0.722], ["Ga", 0.3345, 0.4744, 0.6701], ["O", 0.4625, 0.1011, 0.7026], ["O", 0.9567, 0.4856, 0.651], ["Ga", 0.3912, 0.4894, 0.8382], ["O", 0.9819, 0.9692, 0.9614], ["O", 0.0511, 0.1311, 0.9135], ["Ti", 0.478, 0.8015, 0.9359], ["O", 0.0326, 0.3694, 0.9045], ["Ga", 0.3258, 0.4455, 0.9371], ["O", 0.3822, 0.6713, 0.9626], ["Ga", 0.5878, 0.5609, 0.778], ["Ga", 0.1896, 0.164, 0.6717], ["Ga", 0.4687, 0.1179, 0.6636], ["Ga", 0.9783, 0.8057, 0.7814], ["Ti", 0.0096, 0.1045, 0.7656], ["O", 0.2313, 0.7391, 0.6964], ["O", 0.4736, 0.958, 0.9614], ["Ga", 0.8476, 0.9982, 0.938], ["O", 0.9909, 0.1436, 0.8032], ["Ti", 0.0119, 0.8437, 0.9381], ["O", 0.4114, 0.4673, 0.7584], ["Ga", 0.652, 0.3419, 0.7872], ["Ti", 0.0648, 0.3259, 0.7142], ["Ti", 0.8086, 0.3018, 0.6762], ["Ti", 0.9898, 0.8276, 0.673], ["Ga", 0.8649, 0.0366, 0.6696], ["O", 0.1053, 0.1704, 0.8613], ["O", 0.0296, 0.1801, 0.6913], ["O", 0.9579, 0.473, 0.9583], ["O", 0.837, 0.9999, 0.747], ["Ti", 0.65, 0.7131, 0.6744], ["O", 0.8805, 0.1673, 0.96], ["O", 0.4821, 0.4086, 0.8543], ["O", 0.3036, 0.9248, 0.7526], ["O", 0.3795, 0.1565, 0.9613], ["Ti", 0.3533, 0.9911, 0.9369], ["O", 0.2315, 0.4646, 0.7041], ["Ga", 0.6761, 0.4894, 0.8499], ["O", 0.67, 0.8728, 0.9576], ["O", 0.4569, 0.6019, 0.8064], ["Ti", 0.0999, 0.2698, 0.8304], ["O", 0.7204, 0.3842, 0.7039], ["O", 0.1744, 0.8628, 0.9603], ["O", 0.7044, 0.8796, 0.6491], ["O", 0.6533, 0.4915, 0.8079], ["O", 0.0374, 0.5507, 0.7521], ["O", 0.226, 0.4572, 0.8527], ["O", 0.7214, 0.6688, 0.8637], ["O", 0.6235, 0.1809, 0.7566], ["Ti", 0.2028, 0.1391, 0.8964], ["O", 0.6378, 0.7365, 0.7635], ["Ga", 0.7759, 0.8125, 0.7332], ["O", 0.1074, 0.8108, 0.6491], ["Ga", 0.6652, 0.9495, 0.8796], ["O", 0.6656, 0.5138, 0.916], ["O", 0.3373, 0.5742, 0.9112], ["O", 0.3833, 0.1993, 0.7425], ["O", 0.4779, 0.1934, 0.8015], ["O", 0.8245, 0.7142, 0.6504], ["Ga", 0.8239, 0.3435, 0.8435], ["Ga", 0.1884, 0.7307, 0.7628], ["Ga", 0.4555, 0.0448, 0.7773], ["O", 0.5107, 0.9308, 0.7941], ["O", 0.0735, 0.9885, 0.7663], ["O", 0.2115, 0.3206, 0.6471], ["O", 0.8495, 0.1808, 0.6493], ["O", 0.6459, 0.2983, 0.8551], ["O", 0.3774, 0.8638, 0.9148], ["O", 0.6438, 0.266, 0.6508], ["Ga", 0.0646, 0.5999, 0.6826], ["O", 0.8584, 0.8441, 0.9166], ["O", 0.9365, 0.2727, 0.8506], ["Ti", 0.5175, 0.8142, 0.768], ["O", 0.3363, 0.301, 0.9146], ["Ga", 0.3295, 0.3272, 0.7316], ["O", 0.9167, 0.261, 0.7504], ["Ga", 0.567, 0.2653, 0.7265], ["Ga", 0.5039, 0.3202, 0.9373], ["O", 0.1489, 0.9989, 0.6966], ["O", 0.5902, 0.7846, 0.903], ["O", 0.6724, 0.6319, 0.7085]]}, "structure_after_r2scan": {"lattice_angstrom": [[9.567, 5.524, 0.0], [-9.567, 5.524, 0.0], [0.0, 0.0, 45.975]], "sites_fractional": [["Ga", 0.9958, 0.4996, 0.6117], ["Ga", 0.1613, 0.8318, 0.6102], ["Ga", 0.0011, 1.0, 0.6092], ["Ga", 0.1683, 0.3308, 0.6093], ["Ga", 0.3281, 0.6576, 0.6101], ["Ga", 0.3308, 0.1648, 0.6089], ["Ga", 0.5016, 0.5053, 0.6111], ["Ga", 0.6722, 0.8396, 0.6099], ["Ga", 0.494, 0.9873, 0.61], ["Ga", 0.6627, 0.3256, 0.6112], ["Ga", 0.8306, 0.67, 0.6116], ["Ga", 0.8347, 0.1687, 0.6097], ["N", 0.1634, 0.6651, 0.5972], ["N", 0.3313, 0.9959, 0.5962], ["N", 0.1662, 0.164, 0.595], ["N", 0.334, 0.4974, 0.5955], ["N", 0.4975, 0.8255, 0.5966], ["N", 0.5005, 0.3353, 0.5978], ["N", 0.6664, 0.6695, 0.5963], ["N", 0.8373, 0.0046, 0.5955], ["N", 0.6621, 0.1589, 0.5965], ["N", 0.8268, 0.4983, 0.5978], ["N", 0.9965, 0.832, 0.5956], ["N", 0.0023, 0.3365, 0.5967], ["Ga", 0.166, 0.6663, 0.5543], ["Ga", 0.3328, 0.999, 0.5538], ["Ga", 0.1663, 0.1662, 0.5532], ["Ga", 0.3339, 0.4998, 0.5536], ["Ga", 0.4998, 0.832, 0.554], ["Ga", 0.5006, 0.3343, 0.5545], ["Ga", 0.6669, 0.667, 0.5541], ["Ga", 0.8341, 0.0007, 0.5535], ["Ga", 0.6659, 0.1655, 0.554], ["Ga", 0.8324, 0.5002, 0.5547], ["Ga", 0.9993, 0.833, 0.5537], ["Ga", 0.0007, 0.3343, 0.5541], ["N", 0.0, 0.5, 0.5399], ["N", 0.1667, 0.8333, 0.5399], ["N", 0.0, 0.0, 0.5399], ["N", 0.1667, 0.3333, 0.5399], ["N", 0.3333, 0.6667, 0.5399], ["N", 0.3333, 0.1667, 0.5399], ["N", 0.5, 0.5, 0.5399], ["N", 0.6667, 0.8333, 0.5399], ["N", 0.5, 0.0, 0.5399], ["N", 0.6667, 0.3333, 0.5399], ["N", 0.8333, 0.6667, 0.5399], ["N", 0.8333, 0.1667, 0.5399], ["Ga", 0.0, 0.5, 0.4973], ["Ga", 0.1667, 0.8333, 0.4973], ["Ga", 0.0, 0.0, 0.4973], ["Ga", 0.1667, 0.3333, 0.4973], ["Ga", 0.3333, 0.6667, 0.4973], ["Ga", 0.3333, 0.1667, 0.4973], ["Ga", 0.5, 0.5, 0.4973], ["Ga", 0.6667, 0.8333, 0.4973], ["Ga", 0.5, 0.0, 0.4973], ["Ga", 0.6667, 0.3333, 0.4973], ["Ga", 0.8333, 0.6667, 0.4973], ["Ga", 0.8333, 0.1667, 0.4973], ["N", 0.1667, 0.6667, 0.4834], ["N", 0.3333, 1.0, 0.4834], ["N", 0.1667, 0.1667, 0.4834], ["N", 0.3333, 0.5, 0.4834], ["N", 0.5, 0.8333, 0.4834], ["N", 0.5, 0.3333, 0.4834], ["N", 0.6667, 0.6667, 0.4834], ["N", 0.8333, 1.0, 0.4834], ["N", 0.6667, 0.1667, 0.4834], ["N", 0.8333, 0.5, 0.4834], ["N", 0.0, 0.8333, 0.4834], ["N", 1.0, 0.3333, 0.4834], ["Ga", 0.1667, 0.6667, 0.4408], ["Ga", 0.3333, 1.0, 0.4408], ["Ga", 0.1667, 0.1667, 0.4408], ["Ga", 0.3333, 0.5, 0.4408], ["Ga", 0.5, 0.8333, 0.4408], ["Ga", 0.5, 0.3333, 0.4408], ["Ga", 0.6667, 0.6667, 0.4408], ["Ga", 0.8333, 1.0, 0.4408], ["Ga", 0.6667, 0.1667, 0.4408], ["Ga", 0.8333, 0.5, 0.4408], ["Ga", 0.0, 0.8333, 0.4408], ["Ga", 1.0, 0.3333, 0.4408], ["N", 0.0, 0.5, 0.4269], ["N", 0.1667, 0.8333, 0.4269], ["N", 0.0, 0.0, 0.4269], ["N", 0.1667, 0.3333, 0.4269], ["N", 0.3333, 0.6667, 0.4269], ["N", 0.3333, 0.1667, 0.4269], ["N", 0.5, 0.5, 0.4269], ["N", 0.6667, 0.8333, 0.4269], ["N", 0.5, 0.0, 0.4269], ["N", 0.6667, 0.3333, 0.4269], ["N", 0.8333, 0.6667, 0.4269], ["N", 0.8333, 0.1667, 0.4269], ["Ga", 0.0, 0.5, 0.3843], ["Ga", 0.1667, 0.8333, 0.3843], ["Ga", 0.0, 0.0, 0.3843], ["Ga", 0.1667, 0.3333, 0.3843], ["Ga", 0.3333, 0.6667, 0.3843], ["Ga", 0.3333, 0.1667, 0.3843], ["Ga", 0.5, 0.5, 0.3843], ["Ga", 0.6667, 0.8333, 0.3843], ["Ga", 0.5, 0.0, 0.3843], ["Ga", 0.6667, 0.3333, 0.3843], ["Ga", 0.8333, 0.6667, 0.3843], ["Ga", 0.8333, 0.1667, 0.3843], ["N", 0.1667, 0.6667, 0.3704], ["N", 0.3333, 1.0, 0.3704], ["N", 0.1667, 0.1667, 0.3704], ["N", 0.3333, 0.5, 0.3704], ["N", 0.5, 0.8333, 0.3704], ["N", 0.5, 0.3333, 0.3704], ["N", 0.6667, 0.6667, 0.3704], ["N", 0.8333, 1.0, 0.3704], ["N", 0.6667, 0.1667, 0.3704], ["N", 0.8333, 0.5, 0.3704], ["N", 0.0, 0.8333, 0.3704], ["N", 1.0, 0.3333, 0.3704], ["H", 0.3333, 1.0, 0.3482], ["H", 0.1667, 0.1667, 0.3482], ["H", 0.3333, 0.5, 0.3482], ["H", 0.5, 0.8333, 0.3482], ["H", 0.6667, 0.6667, 0.3482], ["H", 0.6667, 0.1667, 0.3482], ["H", 0.8333, 0.5, 0.3482], ["H", 0.0, 0.8333, 0.3482], ["H", 1.0, 0.3333, 0.3482], ["Ga", 0.9956, 0.5004, 0.9991], ["Ga", 0.1687, 0.8366, 0.0006], ["Ga", 0.001, 0.9997, 0.0012], ["Ga", 0.1682, 0.3373, 0.0007], ["Ga", 0.3377, 0.668, 0.0014], ["Ga", 0.3389, 0.1664, 0.0], ["Ga", 0.4977, 0.497, 0.9995], ["Ga", 0.6665, 0.8383, 0.9981], ["Ga", 0.4995, 0.9979, 0.0009], ["Ga", 0.6674, 0.3364, 0.999], ["Ga", 0.8372, 0.6716, 0.0022], ["Ga", 0.837, 0.1662, 0.9996], ["N", 0.1664, 0.666, 0.0124], ["N", 0.3347, 0.9996, 0.0151], ["N", 0.17, 0.1691, 0.0126], ["N", 0.3348, 0.5001, 0.0148], ["N", 0.5029, 0.8347, 0.0151], ["N", 0.5025, 0.3345, 0.0144], ["N", 0.6655, 0.6688, 0.012], ["N", 0.834, 0.9999, 0.0142], ["N", 0.6692, 0.1686, 0.0121], ["N", 0.8327, 0.5012, 0.0144], ["N", 0.0038, 0.8363, 0.0156], ["N", 0.0003, 0.3361, 0.0139], ["Ga", 0.1663, 0.6664, 0.0559], ["Ga", 0.3336, 1.0, 0.0568], ["Ga", 0.1677, 0.1671, 0.056], ["Ga", 0.3339, 0.4999, 0.0567], ["Ga", 0.5011, 0.8338, 0.0568], ["Ga", 0.5006, 0.3336, 0.0564], ["Ga", 0.6658, 0.6672, 0.0556], ["Ga", 0.8328, 0.9995, 0.0563], ["Ga", 0.6671, 0.1672, 0.0556], ["Ga", 0.8331, 0.4996, 0.0565], ["Ga", 0.001, 0.8339, 0.0572], ["Ga", 0.9999, 0.3338, 0.0563], ["N", 0.0, 0.5, 0.0704], ["N", 0.1667, 0.8333, 0.0704], ["N", 0.0, 0.0, 0.0704], ["N", 0.1667, 0.3333, 0.0704], ["N", 0.3333, 0.6667, 0.0704], ["N", 0.3333, 0.1667, 0.0704], ["N", 0.5, 0.5, 0.0704], ["N", 0.6667, 0.8333, 0.0704], ["N", 0.5, 0.0, 0.0704], ["N", 0.6667, 0.3333, 0.0704], ["N", 0.8333, 0.6667, 0.0704], ["N", 0.8333, 0.1667, 0.0704], ["Ga", 0.0, 0.5, 0.113], ["Ga", 0.1667, 0.8333, 0.113], ["Ga", 0.0, 0.0, 0.113], ["Ga", 0.1667, 0.3333, 0.113], ["Ga", 0.3333, 0.6667, 0.113], ["Ga", 0.3333, 0.1667, 0.113], ["Ga", 0.5, 0.5, 0.113], ["Ga", 0.6667, 0.8333, 0.113], ["Ga", 0.5, 0.0, 0.113], ["Ga", 0.6667, 0.3333, 0.113], ["Ga", 0.8333, 0.6667, 0.113], ["Ga", 0.8333, 0.1667, 0.113], ["N", 0.1667, 0.6667, 0.1269], ["N", 0.3333, 1.0, 0.1269], ["N", 0.1667, 0.1667, 0.1269], ["N", 0.3333, 0.5, 0.1269], ["N", 0.5, 0.8333, 0.1269], ["N", 0.5, 0.3333, 0.1269], ["N", 0.6667, 0.6667, 0.1269], ["N", 0.8333, 1.0, 0.1269], ["N", 0.6667, 0.1667, 0.1269], ["N", 0.8333, 0.5, 0.1269], ["N", 0.0, 0.8333, 0.1269], ["N", 1.0, 0.3333, 0.1269], ["Ga", 0.1667, 0.6667, 0.1695], ["Ga", 0.3333, 1.0, 0.1695], ["Ga", 0.1667, 0.1667, 0.1695], ["Ga", 0.3333, 0.5, 0.1695], ["Ga", 0.5, 0.8333, 0.1695], ["Ga", 0.5, 0.3333, 0.1695], ["Ga", 0.6667, 0.6667, 0.1695], ["Ga", 0.8333, 1.0, 0.1695], ["Ga", 0.6667, 0.1667, 0.1695], ["Ga", 0.8333, 0.5, 0.1695], ["Ga", 0.0, 0.8333, 0.1695], ["Ga", 1.0, 0.3333, 0.1695], ["N", 0.0, 0.5, 0.1834], ["N", 0.1667, 0.8333, 0.1834], ["N", 0.0, 0.0, 0.1834], ["N", 0.1667, 0.3333, 0.1834], ["N", 0.3333, 0.6667, 0.1834], ["N", 0.3333, 0.1667, 0.1834], ["N", 0.5, 0.5, 0.1834], ["N", 0.6667, 0.8333, 0.1834], ["N", 0.5, 0.0, 0.1834], ["N", 0.6667, 0.3333, 0.1834], ["N", 0.8333, 0.6667, 0.1834], ["N", 0.8333, 0.1667, 0.1834], ["Ga", 0.0, 0.5, 0.226], ["Ga", 0.1667, 0.8333, 0.226], ["Ga", 0.0, 0.0, 0.226], ["Ga", 0.1667, 0.3333, 0.226], ["Ga", 0.3333, 0.6667, 0.226], ["Ga", 0.3333, 0.1667, 0.226], ["Ga", 0.5, 0.5, 0.226], ["Ga", 0.6667, 0.8333, 0.226], ["Ga", 0.5, 0.0, 0.226], ["Ga", 0.6667, 0.3333, 0.226], ["Ga", 0.8333, 0.6667, 0.226], ["Ga", 0.8333, 0.1667, 0.226], ["N", 0.1667, 0.6667, 0.2399], ["N", 0.3333, 1.0, 0.2399], ["N", 0.1667, 0.1667, 0.2399], ["N", 0.3333, 0.5, 0.2399], ["N", 0.5, 0.8333, 0.2399], ["N", 0.5, 0.3333, 0.2399], ["N", 0.6667, 0.6667, 0.2399], ["N", 0.8333, 1.0, 0.2399], ["N", 0.6667, 0.1667, 0.2399], ["N", 0.8333, 0.5, 0.2399], ["N", 0.0, 0.8333, 0.2399], ["N", 1.0, 0.3333, 0.2399], ["H", 0.3333, 1.0, 0.2621], ["H", 0.1667, 0.1667, 0.2621], ["H", 0.3333, 0.5, 0.2621], ["H", 0.5, 0.8333, 0.2621], ["H", 0.6667, 0.6667, 0.2621], ["H", 0.6667, 0.1667, 0.2621], ["H", 0.8333, 0.5, 0.2621], ["H", 0.0, 0.8333, 0.2621], ["H", 1.0, 0.3333, 0.2621], ["O", 0.868, 0.5281, 0.8542], ["O", 0.1276, 0.43, 0.7961], ["O", 0.3355, 0.123, 0.863], ["O", 0.5138, 0.7389, 0.6891], ["O", 0.9728, 0.4181, 0.6993], ["O", 0.3469, 0.3204, 0.6928], ["Ga", 0.7911, 0.5684, 0.7214], ["O", 0.5735, 0.9292, 0.7382], ["O", 0.8586, 0.8106, 0.8085], ["O", 0.4663, 0.4555, 0.9601], ["Ga", 0.387, 0.2378, 0.8318], ["O", 0.6505, 0.4444, 0.7536], ["O", 0.3272, 0.683, 0.7644], ["O", 0.5149, 0.5511, 0.6512], ["O", 0.8197, 0.361, 0.8019], ["O", 0.7917, 0.0773, 0.9064], ["O", 0.3046, 0.6228, 0.6499], ["Ti", 0.0088, 0.6815, 0.8749], ["O", 0.1775, 0.9789, 0.9149], ["Ga", 0.6914, 0.6886, 0.9047], ["O", 0.9599, 0.666, 0.9137], ["O", 0.279, 0.309, 0.8161], ["O", 0.4535, 0.9507, 0.6507], ["O", 0.9541, 0.6762, 0.6975], ["Ga", 0.999, 0.341, 0.9442], ["O", 0.4831, 0.1577, 0.9145], ["O", 0.0134, 0.0142, 0.6501], ["Ga", 0.1902, 0.5266, 0.8871], ["O", 0.7602, 0.1553, 0.6999], ["Ga", 0.3048, 0.5179, 0.7809], ["O", 0.3272, 0.1417, 0.6488], ["Ga", 0.5044, 0.1309, 0.8756], ["O", 0.1488, 0.2667, 0.7457], ["O", 0.5597, 0.0129, 0.8637], ["Ga", 0.958, 0.1887, 0.8861], ["Ti", 0.8599, 0.8366, 0.8463], ["O", 0.8687, 0.7238, 0.7489], ["O", 0.8774, 0.6849, 0.963], ["O", 0.1543, 0.659, 0.8735], ["O", 0.6709, 0.3659, 0.9588], ["Ga", 0.7362, 0.1039, 0.7386], ["O", 0.0171, 0.8402, 0.861], ["Ti", 0.9738, 0.4097, 0.7765], ["O", 0.8344, 0.8822, 0.6944], ["O", 0.8033, 0.9564, 0.8567], ["O", 0.0984, 0.7536, 0.7934], ["Ga", 0.3848, 0.7823, 0.6746], ["O", 0.1666, 0.3708, 0.9607], ["Ga", 0.8187, 0.5255, 0.9404], ["Ga", 0.287, 0.027, 0.722], ["Ga", 0.3348, 0.4748, 0.6703], ["O", 0.4643, 0.1041, 0.7028], ["O", 0.9574, 0.4878, 0.651], ["Ga", 0.3897, 0.4909, 0.8387], ["O", 0.9793, 0.968, 0.9616], ["O", 0.0495, 0.1306, 0.9136], ["Ti", 0.4769, 0.8032, 0.9365], ["O", 0.032, 0.3703, 0.9047], ["Ga", 0.3246, 0.4467, 0.9374], ["O", 0.3803, 0.671, 0.9627], ["Ga", 0.5885, 0.5642, 0.7784], ["Ga", 0.1895, 0.165, 0.6719], ["Ga", 0.4699, 0.12, 0.6638], ["Ga", 0.9799, 0.8098, 0.7816], ["Ti", 0.011, 0.1081, 0.7658], ["O", 0.2321, 0.7418, 0.6964], ["O", 0.4718, 0.959, 0.9617], ["Ga", 0.8454, 0.9982, 0.9382], ["O", 0.9906, 0.1461, 0.8032], ["Ti", 0.0097, 0.8431, 0.9382], ["O", 0.4124, 0.47, 0.7587], ["Ga", 0.6527, 0.3455, 0.7875], ["Ti", 0.0649, 0.3278, 0.7141], ["Ti", 0.8093, 0.3053, 0.6762], ["Ti", 0.9908, 0.8292, 0.6729], ["Ga", 0.8649, 0.0382, 0.6698], ["O", 0.1043, 0.172, 0.8616], ["O", 0.0293, 0.1803, 0.6917], ["O", 0.9565, 0.4722, 0.9586], ["O", 0.8381, 0.003, 0.7473], ["Ti", 0.651, 0.7155, 0.6743], ["O", 0.8792, 0.1674, 0.9602], ["O", 0.4804, 0.4102, 0.8549], ["O", 0.3061, 0.9285, 0.7529], ["O", 0.3781, 0.1575, 0.9616], ["Ti", 0.351, 0.9918, 0.9373], ["O", 0.2319, 0.4668, 0.7042], ["Ga", 0.6741, 0.4896, 0.8504], ["O", 0.6687, 0.8729, 0.958], ["O", 0.4577, 0.604, 0.807], ["Ti", 0.0988, 0.2714, 0.8307], ["O", 0.7224, 0.3874, 0.7042], ["O", 0.1718, 0.8635, 0.9606], ["O", 0.7056, 0.8811, 0.6491], ["O", 0.652, 0.4934, 0.8084], ["O", 0.0398, 0.5539, 0.7528], ["O", 0.2243, 0.459, 0.853], ["O", 0.7194, 0.6691, 0.8641], ["O", 0.6248, 0.1845, 0.757], ["Ti", 0.2018, 0.1394, 0.8967], ["O", 0.6392, 0.7404, 0.7639], ["Ga", 0.7767, 0.8153, 0.7335], ["O", 0.108, 0.8107, 0.6492], ["Ga", 0.6625, 0.9487, 0.8798], ["O", 0.6647, 0.5151, 0.9164], ["O", 0.3357, 0.5753, 0.9115], ["O", 0.384, 0.2016, 0.7425], ["O", 0.479, 0.1967, 0.8019], ["O", 0.8249, 0.7155, 0.6506], ["Ga", 0.8221, 0.3442, 0.8438], ["Ga", 0.1907, 0.7345, 0.7632], ["Ga", 0.4572, 0.0486, 0.7777], ["O", 0.5138, 0.9359, 0.7946], ["O", 0.0754, 0.9926, 0.7666], ["O", 0.2109, 0.3216, 0.6474], ["O", 0.8503, 0.1833, 0.6498], ["O", 0.6441, 0.298, 0.8558], ["O", 0.3764, 0.8656, 0.9153], ["O", 0.6445, 0.2681, 0.6509], ["Ga", 0.0654, 0.6027, 0.6826], ["O", 0.8558, 0.844, 0.917], ["O", 0.9348, 0.2735, 0.8508], ["Ti", 0.5198, 0.8192, 0.7684], ["O", 0.3341, 0.3019, 0.9149], ["Ga", 0.3298, 0.3297, 0.732], ["O", 0.9184, 0.2652, 0.7507], ["Ga", 0.5684, 0.2687, 0.7267], ["Ga", 0.5022, 0.3209, 0.9375], ["O", 0.1486, 0.0008, 0.6969], ["O", 0.5879, 0.7852, 0.9035], ["O", 0.674, 0.6357, 0.7085]]}, "definitions": "The barrier for holes is the channel's valence edge less the insulator's, and that for electrons is the insulator's conduction edge less the channel's. By our own rule, the glass's valence edge passes over one filled level for every 20 anions, which in oxides usually puts it 0.2 to 0.7 eV under the highest, and with nitrogen can put it further. Its conduction edge passes over up to as many empty levels that are spread over fewer than ten atoms.", "run_times": ["r²SCAN and HSE06 on the channel's crystal (4 atoms): 11 s on 16 vCPUs (Intel Xeon).", "melt, quench and vibrations of the glass with PET-MAD, 6 runs (114 atoms): 1,312 to 3,942 s each on 4 vCPUs (AMD EPYC, Intel Xeon).", "r²SCAN relaxation of the glass in the DFT code, 6 runs (114 atoms): 257 to 960 s each on 16 vCPUs (AMD EPYC, Intel Xeon).", "levels of the glass in the DFT code, once with HSE06 and twice with dielectric-dependent PBE0, 6 runs (114 atoms): 387 to 901 s each on 16 vCPUs (AMD EPYC, Intel Xeon).", "melt and quench of the insulator on the channel with PET-MAD, 10 runs (299 atoms): 1,217 to 10,978 s each on 16 vCPUs (AMD EPYC).", "r²SCAN relaxation of the stack in the DFT code, 10 runs (389 atoms): 311 to 1,018 s each on 16 vCPUs (AMD EPYC, Intel Xeon)."]}